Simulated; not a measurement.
{"formula": "Sc6Sb2As3Te", "space_group": "C2/m", "property": "orbital make-up of the electronic states", "method": {"name": "r²SCAN, with Löwdin's projections of the states", "program": "our DFT code", "known_error": "In our tests on 61 crystals, our DFT code and VASP agreed within 0.05 eV on a centre and 1 point on a share nine times in ten, but another choice of orbitals often changes a share by 10 to 60% of itself, and typically moves a centre by 0.1 eV, or by 0.3 for an early metal's d and 0.7 for a metal's p."}, "notes": ["Our DFT code projects the states on free atoms' orbitals, made orthogonal by Löwdin's method, and our own script averages over energy, so counts and shares are approximate.", "A shell's centre is the mean energy of the middle 80% of its filled states, over all its element's atoms, and its marks are the means around their 10% and 90% points. Its count includes its share of the bonds, so a formally empty shell has one too.", "Energies are from the Fermi level, and states are counted down to −17 eV. A shell may have gaps between its marks, so its centre is a mean and needn't be a level. Weight in a distant band can pull a mark far out, and the centre too.", "Densities of states are of both spins, and are converged to about 5%, except beside narrow peaks and in dips. Those at the Fermi level are averaged over about 0.1 eV, so beside a steep edge they take in its tail.", "The rest of the states lies in shells that aren't named, such as most elements' outer s, or in no orbital, as between the atoms. Most metals' empty p shells aren't projected on, so their neighbours' counts and shares take in part of that weight.", "The d shell of Sc is wide enough to take in part of the neighbours' states, so its weight in the filled states and at the Fermi level can be too high.", "These states are calculated without spin–orbit coupling, which would split Sb 5p and Te 5p."], "structure": {"cell": {"a": 17.551, "b": 3.993, "c": 8.067, "beta": 103.99}, "sites": [["Sc", "4i", 0.1625, 0, 0.0948], ["Sc", "4i", 0.174, 0, 0.5737], ["Sc", "4i", 0.4955, 0, 0.7689], ["Sb", "4i", 0.3337, 0, 0.1674], ["As", "2a", 0, 0, 0], ["As", "4i", 0.3346, 0, 0.6663], ["Te", "2c", 0, 0, 0.5]], "relaxed_in": "r²SCAN", "starting_structure": "a calculated one from the Alexandria database"}, "values": {"filled_shells": {"Sc 3d": {"electrons_per_atom": 1.8, "centre_eV": -2.76, "lower_mark_eV": null, "upper_mark_eV": -0.9}, "Sb 5s": {"electrons_per_atom": 1.6, "centre_eV": -9.57, "lower_mark_eV": -10.1, "upper_mark_eV": -8.1}, "Sb 5p": {"electrons_per_atom": 4.0, "centre_eV": -2.64, "lower_mark_eV": -4.6, "upper_mark_eV": -1.3}, "As 4s": {"electrons_per_atom": 1.6, "centre_eV": -11.3, "lower_mark_eV": -11.7, "upper_mark_eV": -10.3}, "As 4p": {"electrons_per_atom": 4.1, "centre_eV": -3.2, "lower_mark_eV": -4.7, "upper_mark_eV": -2.0}, "Te 5s": {"electrons_per_atom": 1.7, "centre_eV": -12.39, "lower_mark_eV": -12.8, "upper_mark_eV": -11.0}, "Te 5p": {"electrons_per_atom": 4.7, "centre_eV": -4.0, "lower_mark_eV": -5.2, "upper_mark_eV": -2.3}}, "states_at_the_fermi_level_per_eV_per_atom": 0.23, "mean_states_per_eV_per_atom_in_ranges_from_the_fermi_level": {"−1.5 to 0 eV": 0.21, "−0.3 to 0 eV": 0.19, "0 to 0.3 eV": 0.34, "0 to 1.5 eV": 0.69}, "shares_at_the_fermi_level_percent": {"Sc 3d": 80, "Sb 5p": 7, "As 4p": 5, "Te 5p": 2, "the rest": 5}, "states_at_the_fermi_level_per_eV_per_atom_of_its_element": {"Sc 3d": 0.38, "Sb 5s": 0.001, "Sb 5p": 0.093, "As 4s": 0.002, "As 4p": 0.05, "Te 5s": 0.001, "Te 5p": 0.059}}, "ground_state": {"method": "r²SCAN", "program": "our DFT code", "energy_above_hull_meV_per_atom": 21, "magnetic_order": "none"}, "notes_on_the_results": {"notes": ["Part of Sc 3d lies far down, among the s bands, which pull its lower mark down to −7.2 eV, so that isn't given as a value.", "Within 1.5 eV of the Fermi level the density of states, per eV and atom and averaged over about 0.1 eV, is highest (1.52) at the upper end of that range. Within 1.5 eV of the Fermi level it is lowest (0.13) at −0.55 eV."]}, "run_times": {"this_property": ["Our DFT code, r²SCAN single point with density of states (12 atoms, 405 k-points, 2,601-point k-mesh for the density of states): 1.8 min on 16 vCPUs (AMD EPYC)."]}}